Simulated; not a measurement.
{"formula": "MgZr3Fe8", "space_group": "R3m", "property": "orbital make-up of the electronic states", "method": {"name": "r²SCAN, with Löwdin's projections of the states", "program": "our DFT code", "known_error": "In our tests on 61 crystals, our DFT code and VASP agreed within 0.05 eV on a centre and 1 point on a share nine times in ten, but another choice of orbitals often changes a share by 10 to 60% of itself, and typically moves a centre by 0.1 eV, or by 0.3 for an early metal's d and 0.7 for a metal's p."}, "notes": ["Our DFT code projects the states on free atoms' orbitals, made orthogonal by Löwdin's method, and our own script averages over energy, so counts and shares are approximate.", "A shell's centre is the mean energy of the middle 80% of its filled states, over all its element's atoms, and its marks are the means around their 10% and 90% points. Its count includes its share of the bonds, so a formally empty shell has one too.", "Energies are from the Fermi level, and states are counted down to −12 eV, or −17 for Zr 4d. A shell may have gaps between its marks, so its centre is a mean and needn't be a level. Weight in a distant band can pull a mark far out, and the centre too.", "Densities of states are of both spins, and are converged to about 5%, except beside narrow peaks and in dips. Those at the Fermi level are averaged over about 0.1 eV, so beside a steep edge they take in its tail.", "The rest of the states lies in shells that aren't named, such as most elements' outer s, or in no orbital, as between the atoms. Most metals' empty p shells aren't projected on, so their neighbours' counts and shares take in part of that weight.", "The remaining notes are on the crystal's structure and ground state.", "r²SCAN puts the magnetic metals Cr, Fe and Co too low in energy beside many of their compounds, so one that has been made can seem unstable, most of all where that element is among its competing phases.", "r²SCAN can give a metal moments that are too large, or that the real one lacks, and can choose the wrong order."], "values": {"filled_shells": {"Zr 4d": {"electrons_per_atom": 3.2, "centre_eV": -2.22, "lower_mark_eV": -4.3, "upper_mark_eV": -0.6}, "Fe 3d": {"electrons_per_atom": 6.8, "centre_eV": -2.33, "lower_mark_eV": -4.0, "upper_mark_eV": -0.8}}, "states_at_the_fermi_level_per_eV_per_atom": 0.49, "mean_states_per_eV_per_atom_in_ranges_from_the_fermi_level": {"−1.5 to 0 eV": 1.24, "−0.3 to 0 eV": 0.68, "0 to 0.3 eV": 0.52, "0 to 1.5 eV": 0.79}, "shares_at_the_fermi_level_percent": {"Fe 3d": 54, "Zr 4d": 21, "the rest": 25}, "states_at_the_fermi_level_per_eV_per_atom_of_its_element": {"Zr 4d": 0.42, "Fe 3d": 0.4}}, "structure": {"cell": {"a": 4.983, "c": 24.427}, "sites": [["Mg", "3a", 0, 0, 0], ["Zr", "3a", 0, 0, 0.123], ["Zr", "3a", 0, 0, 0.5007], ["Zr", "3a", 0, 0, 0.6276], ["Fe", "3a", 0, 0, 0.3135], ["Fe", "3a", 0, 0, 0.8134], ["Fe", "9b", 0.1657, 0.8343, 0.3966], ["Fe", "9b", 0.1667, 0.8333, 0.8967]], "relaxed_in": "r²SCAN", "starting_structure": "a calculated one from the Alexandria database"}, "ground_state": {"method": "r²SCAN", "program": "our DFT code", "energy_above_hull_meV_per_atom": 27, "magnetic_order": "ferrimagnetic"}, "notes_on_the_results": {"notes": ["Within 1.5 eV of the Fermi level the density of states, per eV and atom and averaged over about 0.1 eV, is highest (1.81) at −1.00 eV. Within 1.5 eV of the Fermi level it is lowest (0.46) at +0.05 eV."]}, "run_times": {"this_property": ["Our DFT code, r²SCAN single point with density of states (12 atoms, 9×9×9 k-mesh, 16×16×16 k-mesh for the density of states, spin-polarised): 3.4 min on 16 vCPUs (AMD EPYC)."]}}